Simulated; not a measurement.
{"formula": "C12H16Br2CuN4O2", "space_group": "P-1", "property": "electric field gradients and quadrupole couplings", "method": {"name": "r²SCAN+rVV10", "program": "dft", "known_error": "In our tests on 74 crystals, none a known magnet or with a U, 83 quadrupole couplings lay typically 10% from the measured ones, but small ones can be far off, and in four salts with nearly degenerate d orbitals Fe's Mössbauer splittings were mostly 1.6 to 3 times too large."}, "notes": ["The gradients are for atoms at rest. Vzz is the tensor's principal value of largest size. A coupling is the size of eQVzz/h, for the isotope's tabulated quadrupole moment Q (Stone, IAEA, INDC(NDS)-0833, 2021). A site's number counts its element's sites in the structure's order.", "The gradients are those of the magnetic state, whose order, uneven filling of the orbitals or slight distortion can give a site a gradient or an asymmetry that the structure's symmetry forbids. Where it makes a site's atoms differ, the largest is given. An NQR line leaves out the hyperfine field of that order, which would split it.", "Our tests had no ²H, and no ¹⁴N in a molecule. Where water or a CH₃, NH₃ or NH₄ group turns, a measured coupling is an average, and can be far smaller.", "The remaining notes are on the crystal's structure and ground state.", "r²SCAN binds monovalent Cu in halides too weakly against divalent Cu and the metal, by 0.3 to 0.5 eV for each Cu atom in our tests against measurement. So it makes the real CuCl, CuBr and CuI unstable, and halides with less Cu too stable.", "Without a U, the gap in r²SCAN+rVV10 of a compound with moments on an open d shell can be several times too narrow.", "r²SCAN+rVV10 can choose the wrong magnetic order, or give one to a crystal that really has none."], "caution": "Some of these results are doubtful; see the notes after them.", "structure": {"cell": {"a": 3.852, "b": 7.888, "c": 12.355, "alpha": 86.91, "beta": 84.45, "gamma": 85.05}, "sites": [["N", "2i", 0.007, 0.1653, 0.8702], ["N", "2i", 0.0628, 0.6044, 0.3063], ["H", "2i", 0.0805, 0.575, 0.7946], ["H", "2i", 0.0846, 0.6297, 0.5132], ["H", "2i", 0.1235, 1.0178, 0.2293], ["H", "2i", 0.1368, 0.3685, 0.9542], ["H", "2i", 0.2102, 0.8802, 0.6139], ["H", "2i", 0.359, 0.1286, 0.45], ["H", "2i", 0.5088, 0.703, 0.6413], ["H", "2i", 0.5182, 0.615, 0.4501], ["Cu", "1a", 0, 0, 0], ["C", "2i", 0.0316, 0.4425, 0.7886], ["C", "2i", 0.0646, 0.3301, 0.8773], ["C", "2i", 0.0768, 0.8855, 0.2237], ["C", "2i", 0.116, 0.7672, 0.3117], ["C", "2i", 0.309, 0.7021, 0.4866], ["C", "2i", 0.4241, 0.7953, 0.5781], ["O", "2i", 0.2137, 0.8273, 0.4021], ["Br", "2i", 0.4391, 0.806, 0.9044]], "relaxed_in": "r²SCAN+rVV10", "starting_structure": "a measured one from the Crystallography Open Database"}, "values": {"sites": {"N1": {"Vzz_1e21_V_per_m2": -6.21, "asymmetry": 0.45, "isotope": "14N", "quadrupole_coupling_size_MHz": 3.07, "highest_NQR_line_MHz": 2.65}, "N2": {"Vzz_1e21_V_per_m2": -9.42, "asymmetry": 0.23, "isotope": "14N", "quadrupole_coupling_size_MHz": 4.65, "highest_NQR_line_MHz": 3.75}, "H1": {"Vzz_1e21_V_per_m2": 2.73, "asymmetry": 0.07, "isotope": "2H", "quadrupole_coupling_size_MHz": 0.189, "highest_NQR_line_MHz": 0.145}, "H2": {"Vzz_1e21_V_per_m2": 2.68, "asymmetry": 0.08, "isotope": "2H", "quadrupole_coupling_size_MHz": 0.185, "highest_NQR_line_MHz": 0.142}, "H3": {"Vzz_1e21_V_per_m2": 2.77, "asymmetry": 0.09, "isotope": "2H", "quadrupole_coupling_size_MHz": 0.192, "highest_NQR_line_MHz": 0.148}, "H4": {"Vzz_1e21_V_per_m2": 2.82, "asymmetry": 0.09, "isotope": "2H", "quadrupole_coupling_size_MHz": 0.195, "highest_NQR_line_MHz": 0.15}, "H5": {"Vzz_1e21_V_per_m2": 2.84, "asymmetry": 0.03, "isotope": "2H", "quadrupole_coupling_size_MHz": 0.196, "highest_NQR_line_MHz": 0.149}, "H6": {"Vzz_1e21_V_per_m2": 2.8, "asymmetry": 0.02, "isotope": "2H", "quadrupole_coupling_size_MHz": 0.193, "highest_NQR_line_MHz": 0.146}, "H7": {"Vzz_1e21_V_per_m2": 2.78, "asymmetry": 0.02, "isotope": "2H", "quadrupole_coupling_size_MHz": 0.192, "highest_NQR_line_MHz": 0.145}, "H8": {"Vzz_1e21_V_per_m2": 2.66, "asymmetry": 0.09, "isotope": "2H", "quadrupole_coupling_size_MHz": 0.184, "highest_NQR_line_MHz": 0.142}, "Cu": {"Vzz_1e21_V_per_m2": -8.89, "asymmetry": 0.03, "Vzz_axis": "at 89° to its shortest bond (to N)", "isotope": "63Cu", "quadrupole_coupling_size_MHz": 47.3, "highest_NQR_line_MHz": 23.6}, "C1": {"Vzz_1e21_V_per_m2": 3.12, "asymmetry": 0.78}, "C2": {"Vzz_1e21_V_per_m2": -2.75, "asymmetry": 0.64}, "C3": {"Vzz_1e21_V_per_m2": -2.39, "asymmetry": 0.99}, "C4": {"Vzz_1e21_V_per_m2": -2.56, "asymmetry": 0.35}, "C5": {"Vzz_1e21_V_per_m2": 5.04, "asymmetry": 0.04}, "C6": {"Vzz_1e21_V_per_m2": 0.76, "asymmetry": 0.24}, "O": {"Vzz_1e21_V_per_m2": 16.3, "asymmetry": 0.58, "isotope": "17O", "quadrupole_coupling_size_MHz": 10.1, "highest_NQR_line_MHz": 2.86}, "Br": {"Vzz_1e21_V_per_m2": 26.6, "asymmetry": 0.39, "isotope": "79Br", "quadrupole_coupling_size_MHz": 199, "highest_NQR_line_MHz": 102}}}, "ground_state": {"method": "r²SCAN+rVV10", "program": "dft", "energy_above_hull_meV_per_atom": 252, "magnetic_order": "antiferromagnetic"}, "notes_on_the_results": {"notes": ["By Löwdin's projections, Cu's d orbitals hold 9.42 electrons, and dxy + dx²−y² − (dxz + dyz)/2 − dz² is −0.50, with z along the axis of Vzz. These counts move charge from anions to cations, so they compare only between sites with like neighbours, and to about 0.03 electron. A positive imbalance makes Vzz more positive, but uneven p orbitals, which aren't counted, often outweigh it.", "Where the asymmetry is near 1, Vzz's sign and axis say little."]}, "run_times": {"this_property": ["r²SCAN+rVV10 single point with electric field gradients (74 atoms, 60 k-points, spin-polarised): 81 s on 16 vCPUs (AMD EPYC).", "r²SCAN+rVV10 single point (74 atoms, 60 k-points, spin-polarised): 91 s on 16 vCPUs (AMD EPYC).", "Together these used 46 vCPU-minutes."]}}